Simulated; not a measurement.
{"formula": "Ac(HF)(BF4)2F", "space_group": "P2_1/m", "property": "band gap", "method": {"name": "HSE06, without phonons or spin–orbit coupling, but for the values that name the coupling", "program": "dft", "known_error": "In our tests on 19 halides to which it gave over 6 eV, HSE06 was 2 eV narrower than the measured gap on average."}, "notes": ["The change that spin–orbit coupling makes to the gap is from HSE06 made self-consistent with it.", "Coordinates of k are in the reciprocal axes of the conventional cell."], "values": {"band_gap_eV": 10.05, "gap_type": "indirect, but nearly direct", "valence_top_at": "zone-boundary point k = (0.5, 0, 0)", "conduction_bottom_at": "Γ", "least_direct_gap_eV": 10.06, "least_direct_gap_at": "Γ", "band_gap_with_spin_orbit_eV": 10.02, "gap_type_with_spin_orbit": "direct, or nearly so", "least_direct_gap_with_spin_orbit_eV": 10.02}, "structure": {"cell": {"a": 7.436, "b": 6.179, "c": 8.927, "beta": 112.6}, "sites": [["Ac", "2e", 0.2385, 0.25, 0.1603], ["B", "2e", 0.4226, 0.25, 0.8088], ["B", "2e", 0.7403, 0.25, 0.5488], ["H", "2e", 0.9474, 0.25, 0.3734], ["F", "2a", 0, 0, 0], ["F", "2e", 0.2868, 0.25, 0.8847], ["F", "2e", 0.3326, 0.25, 0.6444], ["F", "2e", 0.5872, 0.25, 0.3964], ["F", "2e", 0.9183, 0.25, 0.5302], ["F", "2e", 0.9589, 0.25, 0.2697], ["F", "4f", 0.2723, 0.5653, 0.3647], ["F", "4f", 0.4569, 0.5652, 0.1356]], "relaxed_in": "r²SCAN", "starting_structure": "a guess, made by putting other elements into another crystal's structure, and relaxing or resizing it with learned potentials"}, "ground_state": {"method": "r²SCAN", "program": "dft", "energy_above_hull_meV_per_atom": 0, "band_gap_eV": 8.71, "band_gap_with_spin_orbit_eV": 8.69, "magnetic_order": "none"}, "run_times": {"this_property": ["HSE06 single point with band energies, 2 runs (28 atoms, bands at 1 k-point): 53 s (12 k-points) and 96 s (18 k-points) on 32 vCPUs (Intel Xeon).", "HSE06+SOC single point with band energies (28 atoms, 12 k-points, bands at 1 k-point): 6.6 min on 32 vCPUs (Intel Xeon).", "Together these used 4.8 vCPU-hours."]}}